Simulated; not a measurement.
{"property": "binding of a point defect to a dislocation", "host": "GaAs", "host_structure": "zinc-blende", "dislocation": "Lomer edge dislocation", "burgers_vector": "1/2⟨110⟩, 4.01 Å long", "line": "⟨110⟩", "glide_plane": "{001}", "core": "As core", "form": "5/7 ring (rings as seen along the line)", "defect": "C in place of Ga", "series": ["Substitutes for Ga, and its vacancy, at the Lomer edge dislocation (As core) in GaAs, by defect", "C in place of Ga at the dislocations of GaAs, by dislocation"], "definition": "The defect's energy in the perfect crystal less that at its best place found at the core, each over the same cell without it, so that a positive value means attraction. The defect is defined by the atoms added and removed, and may take any shape. The main value has the Fermi level 47% of the way up each method's own gap, which is about as near to the middle as the clean cores stay neutral in HSE06, and on each side the charge that HSE06 makes stable there, among those found. The cores' own bands keep their filling. The guest has left its site and is bonded to Ga, as when it changes places with a neighbour, both at the core and in the perfect crystal. No start had the guest and that neighbour far apart, which may be lower still.", "cell": "A periodic cell of 560 atoms, 16.0 Å long along the line, has two straight dislocations of opposite sign. Each lies 20 Å from the nearest other, and the cell was strained to cancel its mean stress, except along the line. The two cores are chemically unlike, and can carry opposite charges, which shifts each one's electrostatic potential. One dislocation takes the defect.", "method": "Plane-wave PAW DFT in our DFT code, at 0 K, with no vibrations or spin–orbit coupling. Every run has a cutoff of 330 eV (the middle of its fade, and below the program's default for many elements), with our DFT code's larger frozen core for As, and Gaussian smearing of 0.01 eV. r²SCAN relaxed the structures, at its own lattice. The values in HSE06 and a dielectric-dependent r²SCAN hybrid (8.6% exact exchange, which is 1/ε∞ in r²SCAN) are single points on those. Each supercell's energy follows our DFT code's search for lower electronic states, magnetic ones included. The reference is a perfect supercell of 576 atoms with the same length along the line. Forces are under 0.02 eV/Å, at the k-point (¼, ¼, ¼). Charged cells have Kumagai and Oba's correction, with r²SCAN's static permittivity (a mean of 13.7), and the two cells are aligned by the potential at the atoms farthest from the cores. A charge counts only where our own test finds its carriers bound to the defect, and not spread through the cell or along a core. A carrier that only a hybrid's own relaxation would trap is missed.", "search": "At the core the learned potential PET-MAD made 56 relaxations, from unlike sites and from random leaps. At each charge of the main search another learned potential relaxed 36 starts. DFT relaxed 28 structures: the lowest of those and some sites picked for their strain or bonding, and at other charges its own lowest and some with a bond opened, and some in which the guest had changed places with a neighbour, on selected bonds only. The perfect crystal was searched likewise, with 17 in DFT, some from such a change of places.", "known_errors": "This kind of calculation missed its small check against measurements. In Si, r²SCAN binds neutral O 44% and neutral B 90% more strongly than measured, and neutral Au 53% more weakly, though measurements average over sites. A weaker check of sites, mostly against images of nitride alloys, passed with 9 of 10: in eight cases in GaN, AlN and diamond (four from one experiment) r²SCAN puts the solute on the observed side of the core, as its size alone would, and in GaN it picks the dislocation that gathers more Al, but not the one that gathers more Mg. Binding energies in other hosts, and the charge levels, are unchecked. In 15 repeats, a cell with 1.8 times the atoms changed r²SCAN's binding by 0.025 eV (3%) on average, and by up to 0.08 eV (20%) for a charged dopant in GaAs. In 5, a longer line changed it by 0.016 eV (1%) on average. In 29 random cases, two searches from different seeds, one twice as wide and neither with exchanges of atoms, gave main values within 0.05 eV in 25. For a vacancy and an interstitial in SiC they differed by 0.6 and 0.7 eV (19 and 66%). In 6 cases the energy at some charge differed by over 0.1 eV, so the other charges and the levels are less sure. On 67 bindings in 14 semiconductors, r²SCAN in VASP differed by 0.024 eV (2%) on average, and at most by 0.18 eV (43%), for Cu in InP. That leaves out five in which VASP ended in another spin state, and those in which it gave no value. In 58 tests of r²SCAN, PBEsol and RPBE on small cells, these settings gave forces within 0.5% of those at 600 eV with the default cores.", "doubts": ["A charged defect's binding here includes the electrostatic potential of a charged line, which depends on the distance to the other core, and in a real crystal on its screening.", "Some of these results are doubtful; see the notes after them."], "charge": {"at_the_core": 1, "in_the_perfect_crystal": 1}, "binding_energy_eV": {"r²SCAN": 1.52, "HSE06": 1.6, "dielectric-dependent r²SCAN hybrid": 1.58}, "agreement": "All find attraction. They span 0.08 eV, or 5% of their mean size.", "by_charge": {"+1": {"r²SCAN at the core": "1 As + 3 Ga at 1.95–2.05 Å, 0.0 μB", "r²SCAN in the perfect crystal": "1 As + 3 Ga at 2.01–2.11 Å, 0.0 μB", "binding_eV": {"r²SCAN": 1.52, "HSE06": 1.6}}, "0": {"r²SCAN at the core": "1 As + 3 Ga at 1.97–2.00 Å, 1.0 μB, but not stable while the clean core is neutral, so the core itself may hold these carriers", "r²SCAN in the perfect crystal": "1 As + 3 Ga at 2.06–2.08 Å, 1.0 μB"}, "−1": {"r²SCAN at the core": "3 Ga + 1 As at 1.94–1.99 Å, 0.0 μB, but not stable while the clean core is neutral, so the core itself may hold these carriers", "r²SCAN in the perfect crystal": "3 Ga + 1 As at 2.04–2.06 Å, 0.0 μB"}, "−2": {"r²SCAN at the core": "leaves electrons in a band", "r²SCAN in the perfect crystal": "3 Ga + 1 As at 2.02–2.03 Å, 1.0 μB, and metastable, as freeing carriers to a band gains 0.58 eV"}, "−3": {"r²SCAN at the core": "leaves electrons in a band", "r²SCAN in the perfect crystal": "leaves electrons in a band"}}, "charge_levels": {"about": "Transitions between the charges that count, in eV above the perfect crystal's valence edge, so with no shallow, hydrogen-like ones. HSE06 has only the charges that r²SCAN makes stable, or nearly so, in or near its gap, at the core or in the crystal. The core's are given only within the window in which the clean core stays neutral, as judged by the clean array's bands and by opening a bond to trap two carriers.", "r²SCAN": {"crystal's_gap": 0.96, "in_the_perfect_crystal": {"+1/0": 0.46, "0/−1": 0.79}, "window": [0.24, 0.37], "at_the_core": "none found", "binding_eV_with_the_Fermi_level_at_the_window's_ends": [1.52, 1.52]}, "HSE06": {"crystal's_gap": 1.36, "in_the_perfect_crystal": {"+1/0": 0.75, "0/−1": 1.06}, "window": [0.28, 0.69], "at_the_core": "none found", "binding_eV_with_the_Fermi_level_at_the_window's_ends": [1.6, 1.6]}}, "by_place": {"about": "r²SCAN's binding at each unlike place that it relaxed, with the charge +1 there and in the perfect crystal. It leaves out 5 where the defect didn't hold that charge or the other dislocation changed, which may be lower. In the crystal the guest has changed places with a neighbour, so a place where it has kept its site is omitted, unless that is the best. Where the guest has left its site, x and y are its own, and the volume is that site's. ", "columns": ["x from the core's middle (Å)", "y", "the clean site's volume (% over the crystal's)", "nearest atoms", "binding (eV)"], "rows": [[0.0, 4.3, -8.6, "1 As + 3 Ga at 1.95–2.05 Å", 1.52], [-0.1, 4.2, -6.4, "1 As + 3 Ga at 1.91–2.05 Å", 1.48], [1.9, 6.8, -8.6, "1 As + 3 Ga at 1.95–2.07 Å", 0.99], [-1.2, 1.5, -6.4, "2 As + 2 Ga at 2.05–2.11 Å", 0.22]]}, "structures_in_r²SCAN": {"about": "Of the main states. Atoms are given in Å from the guest, with z along the line, and at the core y normal to {001}. The crystal's nearest neighbours are 2.45 Å apart. A Löwdin charge depends on its basis, and suits only a comparison of the two places.", "clean_core": {"period_ang": 4.01, "in_8.02_ang_of_line": {"rings_of_3_4_5_or_7_atoms": {"5": 4, "7": 4}, "atoms_without_their_four_usual_neighbours": {"As bonded to 1 As and 3 Ga": 4}}, "shortest_and_longest_bonds_ang": {"Ga–As": [2.36, 2.66], "As–As": [2.49, 2.49]}, "least_and_greatest_bond_angle_deg": [93, 127]}, "at_the_core": {"ang_from_the_core's_middle": 4.3, "side": "the extra half-plane's (compressed)", "clean_site's_Voronoi_volume_percent_over_the_crystal's": -8.6, "clean_site's_neighbours": {"As": 4}, "electron's_potential_energy_at_the_clean_site_over_the_far_atoms'_eV": -0.01, "nearest_atoms": "1 As + 3 Ga at 1.95–2.05 Å", "ang_off_its_site": 2.34, "host_atoms_that_moved_over_0.3_bonds": 1, "Lowdin_charge_e": -0.75, "moment_added_to_the_cell_muB": 0.0, "charge_correction_eV": 0.06, "shape": "The guest has left its site and is bonded to Ga, as when it changes places with a neighbour. The clean site is the one that it has left.", "atoms": ["C 0.00 0.00 0.00", "As 0.00 1.10 -1.61", "Ga 1.54 -1.30 0.05", "Ga -1.54 -1.30 0.05", "Ga 0.00 1.13 1.72", "As -1.24 -2.86 -1.87", "As 1.24 -2.86 -1.87", "As 1.24 -2.80 2.02", "As -1.24 -2.80 2.02", "As 1.97 2.53 -1.86", "As -1.97 2.53 -1.86", "As 3.70 -0.30 0.10", "As -3.70 -0.30 0.10", "As 1.94 2.50 2.06", "As -1.94 2.50 2.06", "As 0.00 0.03 -3.83", "As 0.00 0.07 3.95", "Ga -2.00 3.93 0.14", "Ga 2.00 3.93 0.14"]}, "in_the_perfect_crystal": {"nearest_atoms": "1 As + 3 Ga at 2.01–2.11 Å", "ang_off_its_site": 2.38, "host_atoms_that_moved_over_0.3_bonds": 1, "Lowdin_charge_e": -0.68, "moment_added_to_the_cell_muB": 0.0, "charge_correction_eV": 0.06, "shape": "The guest has left its site and is bonded to Ga, as when it changes places with a neighbour.", "atoms": ["C 0.00 0.00 0.00", "As 0.00 -2.01 0.00", "Ga 1.98 0.74 0.00", "Ga -0.99 0.74 -1.72", "Ga -0.99 0.74 1.72", "As 1.14 -3.11 1.98", "As -2.28 -3.11 0.00", "As 1.14 -3.11 -1.98", "As -3.39 0.10 1.97", "As -3.39 0.10 -1.97", "As 3.40 0.11 1.95", "As 3.40 0.11 -1.96", "As -0.01 0.11 3.93", "As -0.01 0.11 -3.93", "As -1.12 3.24 1.95", "As -1.12 3.24 -1.95", "As 2.25 3.24 0.00"]}}, "notes_on_the_results": {"doubts": ["In r²SCAN the clean cell would itself take up charge at that Fermi level, so the neutral line isn't the true reference there.", "So whatever happens over about 5 Å from a core may owe more to the cell than to a lone dislocation."]}, "run_times": ["r²SCAN relaxation of the host alone in the dipole's cell, with a search for lower electronic states, in our DFT code (560 atoms): 49 s on one H200.", "a search of a defect's sites and shapes, with the learned potential PET-MAD, 2 runs (560 to 576 atoms): 271 to 312 s each on 16 vCPUs (AMD EPYC).", "r²SCAN relaxation of the defect in the dipole's cell, with a search for lower electronic states, in our DFT code, 28 runs (560 atoms): 47 to 230 s each on one H100.", "relaxations with a learned potential, and not DFT, 10 runs (560 to 576 atoms): 2 to 12 s each on one shared H100.", "r²SCAN relaxation of the host after the guest has left, in the dipole's cell, with a search for lower electronic states, in our DFT code, 3 runs (560 atoms): 47 to 51 s each on one H100.", "HSE06 single point of the defect in the dipole's cell, with a search for lower electronic states, in our DFT code, 3 runs (560 atoms): 91 to 101 s each on one H100.", "HSE06 single point of the host alone in the dipole's cell, with a search for lower electronic states, in our DFT code (560 atoms): 83 s on one H200.", "r²SCAN relaxation of carriers that the clean core traps, in the dipole's cell, with a search for lower electronic states, in our DFT code (560 atoms): 52 s on one H100.", "r²SCAN relaxation of carriers that the clean core traps, in the dipole's cell, with a search for lower electronic states, in our DFT code (560 atoms): 59 s on one H200.", "dielectric-dependent r²SCAN hybrid single point of the defect in the dipole's cell, with a search for lower electronic states, in our DFT code (560 atoms): 119 s on one H100.", "dielectric-dependent r²SCAN hybrid single point of the host alone in the dipole's cell, with a search for lower electronic states, in our DFT code (560 atoms): 116 s on one H200.", "r²SCAN relaxation of the host alone in the perfect supercell, with a search for lower electronic states, in our DFT code (576 atoms): 41 s on one H100.", "r²SCAN relaxation of the defect in the perfect supercell, with a search for lower electronic states, in our DFT code, 7 runs (576 atoms): 44 to 136 s each on one H200.", "r²SCAN relaxation of the defect in the perfect supercell, with a search for lower electronic states, in our DFT code, 10 runs (576 atoms): 45 to 163 s each on one H100.", "HSE06 single point of the defect in the perfect supercell, with a search for lower electronic states, in our DFT code, 3 runs (576 atoms): 92 to 110 s each on one H100.", "HSE06 single point of the host alone in the perfect supercell, with a search for lower electronic states, in our DFT code (576 atoms): 87 s on one H200.", "dielectric-dependent r²SCAN hybrid single point of the defect in the perfect supercell, with a search for lower electronic states, in our DFT code (576 atoms): 124 s on one H100.", "dielectric-dependent r²SCAN hybrid single point of the host alone in the perfect supercell, with a search for lower electronic states, in our DFT code (576 atoms): 114 s on one H200."]}